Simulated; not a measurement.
{"formula": "Na2Mn(SO4)2", "space_group": "C2/c", "property": "surface energy and band edges", "of": {"face": "(0 0 1)", "termination": "O, with Na at 0.19 Å beneath it as cut"}, "method": {"name": "r²SCAN+U (U = 1.7 eV on Mn) on a slab", "program": "dft"}, "notes": ["The cut breaks 14.7 Na–O (2.30 to 2.90 Å) and 4.9 Mn–O (2.25 Å) bonds per nm², for the two new faces together.", "With a U, the d or f electrons at a face may have several states, and no other was sought.", "The slab is bare and stoichiometric. A learned potential (PET-OMat) chose its cut and starting positions, from which r²SCAN+U relaxed it.", "The remaining notes are on the crystal's structure and ground state.", "In our tests on oxides of divalent Mn or Ni, the gap in r²SCAN with a U was mostly too narrow, by up to 1.8 eV.", "r²SCAN+U can choose the wrong magnetic order, or give one to a crystal that really has none."], "caution": "Some of these results are doubtful; see the notes after them.", "values": {"surface_energy_J_per_m2": null, "ionisation_energy_eV": null, "electron_affinity_eV": null}, "structure": {"cell": {"a": 10.067, "b": 8.132, "c": 8.676, "beta": 116.68}, "sites": [["Na", "8f", 0.137, 0.0532, 0.4404], ["Mn", "4e", 0, 0.5789, 0.25], ["S", "8f", 0.1901, 0.2865, 0.1872], ["O", "8f", 0.1111, 0.1277, 0.141], ["O", "8f", 0.1464, 0.3949, 0.0357], ["O", "8f", 0.1464, 0.2389, 0.7308], ["O", "8f", 0.1543, 0.369, 0.3173]], "relaxed_in": "r²SCAN+U (U = 1.7 eV on Mn)", "starting_structure": "a measured one from the Crystallography Open Database", "slab": {"atoms": 104, "thickness_A": 15.5, "surface_cell": {"a": 8.13, "b": 10.07, "gamma": 90.0}}}, "ground_state": {"method": "r²SCAN+U", "program": "dft", "energy_above_hull_meV_per_atom": 1, "magnetic_order": "antiferromagnetic"}, "notes_on_the_results": {"notes": ["More than 3.5 Å below the face, neighbouring atoms move 0.6 Å against each other as the slab relaxes, so it may no longer be a piece of this crystal. So its figures are unreliable, and none is given as a value."], "on_the_method": {"known_error": "None applies, since it gives no value."}}, "run_times": {"this_property": ["The learned potential PET-OMat, first guess at the structure, which DFT may not use (52 atoms): 10 s on 4 vCPUs (AMD EPYC).", "The learned potential PET-OMat, screening and relaxations of candidate slabs, 6 runs: from 9 s (at most 96 atoms) to 21 min (at most 200 atoms, 10 faces) on 16 vCPUs (AMD EPYC), summing to 30 min.", "r²SCAN+U relaxation in a fixed cell, 7 runs (4 k-points, spin-polarised, cell with vacuum): from 96 s (104 atoms, 11 steps) to 13 min (260 atoms, 10 steps) on 16 vCPUs (AMD EPYC), summing to 35 min.", "r²SCAN+U single point, 13 runs (spin-polarised): from 16 s (52 atoms, 24 k-points) to 5.1 min (260 atoms, 4 k-points, cell with vacuum) on 16 vCPUs (AMD EPYC), summing to 20 min.", "r²SCAN+U single point with band energies, 5 runs (spin-polarised): from 15 s (52 atoms, 12 k-points, bands at 1 k-point) to 13 min (260 atoms, 4 k-points, bands at 14 k-points, cell with vacuum) on 16 vCPUs (AMD EPYC), summing to 25 min.", "HSE06 single point, 4 runs (spin-polarised): from 32 s (52 atoms, 12 k-points) to 11 min (104 atoms, 4 k-points, cell with vacuum) on 16 vCPUs (AMD EPYC), summing to 26 min.", "Together these used 36 vCPU-hours.", "These runs were for 4 cuts of its faces together."]}}